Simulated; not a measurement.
{"material": "amorphous SiO₂/largely crystalline HfO₂ with an oxide layer of 75% Ta and 25% Be", "family": "dipole layers between amorphous silica and largely crystalline hafnia", "design": {"dopant": "Ta", "codopant": "Be", "share": 25}, "added_cations_1e14_per_cm2": {"Be": 1.81, "Ta": 5.44}, "method": "Learned potentials made this structure. NEP89 quenched the two films, and PET-MAD relaxed them, and then, with every mass set to 25 u, melted the middle of the stack at 5000 K, held it at 3200 K for 4.5 ps, cooled it to 1400 K in 9 ps and then to 100 K, and relaxed it. r²SCAN at 500 eV (PAW, Γ point, dipole correction) then relaxed it for up to 12 steps, towards 0.12 eV/Å. Atoms tagged 0 stayed where the potentials put them, and those tagged 2 moved as one body. The undoped stacks' and crystalline oxides' values were calculated beforehand in the DFT code, with the same PAW files. A threshold shift is the vacuum step of a blank, which is the same stack with a layer of HfO₂, less this stack's.", "check_against_measurements": "This method missed its check: for six elements, differences between mean shifts were 0.32 V off, where 0.25 was allowed and predicting no change gives 0.44. That supports a large change's direction, and not its size. The other quantities are unchecked. No measured shift was compared for Be.", "limits": "There is no silicon channel, gate metal or fixed charge, and the layer was put at the interface by hand. The potentials have no explicit long-range electrostatics. PET-MAD's energies favour large dipoles more than r²SCAN's do, so it probably exaggerates differences between layers. The slab's free faces can set its gap. The melt's height is fixed by an assumed volume for each oxide, which the added thickness mostly repeats.", "note": "This is one small glass. Its step scatters from glass to glass by 0.6 to 1.2 V, depending on the layer, so only the mean of many is a prediction. A state's shares are as the DFT code divides it among the atoms, and another division would give other shares.", "zero_of_the_shifts": "The blank only adds HfO₂ to HfO₂, which should shift nothing, yet its vacuum step lies 0.26 ± 0.05 V from that of the stack with no layer, for an unknown cause. So the zero of these shifts is unsure by about that much, and those from the blank were mostly more negative than the measured ones. This layer's mean shift is negative from the blank and positive from the stack with no layer, so the calculation doesn't show which way it moves a threshold.", "threshold_shift_of_all_cells_V": {"mean": -0.051, "standard_error": 0.069, "cells": 128, "mean_from_the_stack_with_no_layer": 0.214}, "r2SCAN": {"vacuum_step_hafnia_less_silica_eV": 0.392, "slab_gap_eV": 3.558, "highest_filled_state_shares": {"O": 0.93, "Si": 0.0, "Hf": 0.04, "Be": 0.02, "Ta": 0.01}, "lowest_empty_state_shares": {"O": 0.4, "Si": 0.04, "Hf": 0.02, "Be": 0.0, "Ta": 0.53}, "threshold_shift_V": -0.939, "largest_force_left_eV_per_angstrom": 0.101, "dopants": {"Be": {"effective_coordination_number": 2.88, "oxygen_bond_angstrom": 1.53, "share_of_its_oxygens_on_Si": 0.33, "share_of_its_oxygens_on_Hf": 0.33}, "Ta": {"effective_coordination_number": 4.53, "oxygen_bond_angstrom": 1.913, "share_of_its_oxygens_on_Si": 0.38, "share_of_its_oxygens_on_Hf": 0.29}}, "Si_O_Si_bridges": 43, "oxygens_on_one_Si": 9, "O_O_bonds": 0}, "structure_from_the_learned_potentials": {"cell_angstrom": [10.5, 10.5, 29.0], "elements": "O O Si Si O O O O O Si O O O Si Si Si O O Si O Si O O Si O Si O Si O O O O O O O Si Si O Si O Si Si Si O O O Si Si O Si O O O O Si O O Si O O O O O O Si O O O O O Si O Hf O O O O Hf Hf Hf O O O O O Hf O Hf O Hf O O O O Hf Hf O O Hf O O O Hf Hf Hf O O O O Hf O O Hf O O Hf Hf O O O O O O O O Hf O Hf O O O O Hf O O O Hf Hf O Hf O O Hf O O Be O Ta O Ta O Ta O O Ta O Ta O O O O O O O O O Ta O Be", "tags": "0101110001010011111010110011101101100000001000010100000110111011010100112212122211112121211122221212111212221122211211221221111211121221222112121111111111111111111111111", "positions_angstrom": [[4.548, 9.423, 6.099], [9.846, 3.51, 9.259], [1.286, 8.733, 8.708], [0.65, 2.365, 9.645], [3.216, 1.622, 13.621], [4.85, 3.989, 9.714], [8.358, 1.677, 8.269], [8.595, 7.397, 7.562], [8.01, 4.345, 7.374], [4.498, 5.586, 9.932], [7.079, 8.586, 5.609], [0.213, 1.335, 10.78], [4.397, 6.359, 8.486], [4.321, 5.8, 6.989], [6.481, 0.297, 12.598], [3.522, 0.918, 12.189], [8.916, 8.674, 9.76], [6.839, 1.897, 12.69], [9.372, 4.75, 10.512], [0.946, 1.65, 8.251], [9.366, 7.347, 8.961], [2.76, 8.645, 8.02], [5.938, 1.503, 9.498], [2.086, 4.642, 14.172], [8.089, 6.135, 5.383], [7.242, 4.876, 6.03], [7.437, 10.144, 11.437], [4.542, 2.378, 9.549], [4.912, 0.107, 12.212], [6.336, 0.711, 5.127], [5.337, 9.728, 15.943], [3.029, 5.618, 10.689], [6.229, 2.314, 7.166], [1.116, 0.042, 14.378], [1.97, 4.094, 12.648], [0.662, 1.818, 6.64], [0.393, 9.435, 6.033], [3.767, 2.085, 8.101], [6.037, 2.273, 5.569], [2.039, 2.406, 6.064], [8.977, 3.139, 7.838], [6.831, 1.205, 8.167], [0.76, 10.352, 11.296], [0.237, 0.528, 5.734], [6.647, 10.227, 7.546], [4.456, 2.57, 5.428], [3.451, 2.866, 6.683], [8.568, 9.003, 11.316], [1.895, 8.942, 5.591], [1.822, 4.645, 11.148], [9.952, 2.892, 6.555], [6.951, 3.549, 5.057], [3.434, 4.455, 6.966], [9.718, 8.455, 5.44], [8.378, 7.651, 5.975], [7.105, 5.468, 18.276], [1.768, 3.42, 10.067], [3.227, 8.516, 6.446], [2.164, 0.046, 12.032], [0.297, 5.222, 11.094], [3.706, 1.874, 10.85], [3.613, 6.975, 6.119], [5.672, 7.806, 13.015], [5.633, 6.417, 10.731], [6.135, 9.835, 6.048], [8.821, 5.964, 9.635], [0.512, 7.299, 8.884], [6.788, 5.462, 12.801], [0.296, 9.447, 7.646], [5.799, 5.492, 6.423], [6.503, 6.854, 12.06], [1.312, 9.538, 10.037], [1.583, 0.103, 22.413], [5.418, 8.857, 21.934], [9.139, 8.932, 17.908], [0.215, 0.107, 23.886], [1.293, 7.144, 20.271], [9.42, 1.853, 23.513], [1.583, 7.103, 22.412], [9.42, 8.851, 23.516], [3.678, 9.243, 19.151], [9.317, 10.493, 19.975], [3.83, 1.606, 18.744], [9.386, 3.653, 20.099], [5.463, 7.106, 23.892], [8.082, 7.28, 17.449], [8.275, 0.103, 23.942], [5.697, 5.406, 19.757], [2.695, 1.853, 22.13], [0.163, 5.258, 19.694], [4.262, 3.853, 19.886], [6.662, 1.968, 18.345], [0.216, 7.106, 23.887], [8.275, 3.604, 23.94], [4.168, 8.852, 23.517], [6.832, 7.103, 22.418], [4.215, 4.211, 17.21], [0.168, 5.359, 21.929], [2.401, 0.183, 18.521], [7.943, 1.853, 22.13], [6.692, 8.697, 18.238], [6.76, 10.067, 13.996], [8.054, 3.494, 18.502], [1.583, 3.603, 22.413], [5.495, 8.688, 19.775], [8.274, 7.102, 23.943], [5.464, 0.105, 23.891], [7.944, 5.354, 22.129], [5.863, 3.794, 14.538], [5.414, 2.016, 19.837], [7.946, 8.852, 22.13], [5.464, 3.605, 23.892], [4.167, 5.353, 23.518], [1.885, 5.422, 18.422], [1.455, 3.573, 20.27], [4.168, 1.852, 23.519], [7.886, 0.129, 18.255], [6.638, 7.097, 20.401], [0.169, 8.858, 21.93], [5.417, 5.358, 21.935], [4.376, 6.824, 19.252], [0.215, 3.604, 23.885], [3.023, 3.604, 23.94], [5.186, 6.489, 15.766], [1.386, 1.998, 18.248], [10.467, 1.834, 19.806], [6.734, 3.625, 20.272], [6.832, 0.102, 22.419], [6.32, 0.091, 20.17], [8.031, 3.58, 16.457], [9.425, 6.816, 19.228], [3.023, 0.103, 23.941], [2.569, 7.381, 18.603], [0.168, 1.858, 21.928], [2.696, 8.854, 22.126], [1.414, 0.28, 20.282], [9.419, 5.353, 23.515], [6.832, 3.604, 22.418], [5.417, 1.858, 21.934], [2.765, 3.539, 18.614], [1.198, 8.98, 18.363], [3.022, 7.103, 23.94], [10.237, 8.712, 19.681], [2.695, 5.354, 22.128], [10.066, 4.334, 17.827], [6.657, 10.48, 15.51], [2.728, 7.82, 16.687], [2.119, 8.91, 15.276], [7.966, 7.582, 11.838], [9.701, 4.106, 15.97], [9.992, 9.566, 11.942], [1.913, 1.517, 15.092], [7.313, 7.844, 15.66], [0.376, 2.548, 15.539], [7.32, 3.69, 13.157], [0.711, 7.838, 14.765], [4.556, 4.776, 15.474], [8.838, 3.8, 14.093], [2.548, 0.262, 16.4], [3.313, 5.675, 14.253], [9.161, 1.78, 18.289], [8.355, 3.935, 11.389], [9.368, 6.13, 16.078], [3.568, 8.621, 14.266], [2.738, 3.518, 15.18], [0.673, 5.175, 14.743], [5.629, 8.227, 14.913], [7.748, 0.392, 16.389], [0.031, 6.575, 15.16]]}, "structure_after_r2SCAN": {"cell_angstrom": [10.5, 10.5, 29.0], "elements": "O O Si Si O O O O O Si O O O Si Si Si O O Si O Si O O Si O Si O Si O O O O O O O Si Si O Si O Si Si Si O O O Si Si O Si O O O O Si O O Si O O O O O O Si O O O O O Si O Hf O O O O Hf Hf Hf O O O O O Hf O Hf O Hf O O O O Hf Hf O O Hf O O O Hf Hf Hf O O O O Hf O O Hf O O Hf Hf O O O O O O O O Hf O Hf O O O O Hf O O O Hf Hf O Hf O O Hf O O Be O Ta O Ta O Ta O O Ta O Ta O O O O O O O O O Ta O Be", "tags": "0101110001010011111010110011101101100000001000010100000110111011010100112212122211112121211122221212111212221122211211221221111211121221222112121111111111111111111111111", "positions_angstrom": [[4.548, 9.423, 6.099], [9.884, 3.51, 9.236], [1.286, 8.733, 8.708], [0.695, 2.378, 9.648], [3.358, 1.706, 13.612], [4.892, 4.006, 9.698], [8.358, 1.677, 8.269], [8.595, 7.397, 7.562], [8.01, 4.345, 7.374], [4.563, 5.614, 9.944], [7.079, 8.586, 5.609], [0.33, 1.353, 10.812], [4.397, 6.359, 8.486], [4.321, 5.8, 6.989], [6.641, 0.362, 12.704], [3.641, 0.943, 12.22], [8.947, 8.697, 9.767], [7.076, 1.933, 12.791], [9.461, 4.769, 10.506], [0.946, 1.65, 8.251], [9.365, 7.356, 8.972], [2.76, 8.645, 8.02], [5.947, 1.511, 9.491], [2.365, 4.763, 14.08], [8.089, 6.135, 5.383], [7.242, 4.876, 6.03], [7.561, 10.161, 11.537], [4.558, 2.397, 9.55], [5.081, 0.218, 12.253], [6.336, 0.711, 5.127], [5.629, 9.764, 16.149], [3.091, 5.653, 10.668], [6.229, 2.314, 7.166], [1.335, 0.192, 14.541], [2.088, 4.12, 12.606], [0.662, 1.818, 6.64], [0.393, 9.435, 6.033], [3.767, 2.085, 8.101], [6.037, 2.273, 5.569], [2.039, 2.406, 6.064], [8.977, 3.139, 7.838], [6.831, 1.205, 8.167], [0.876, 10.362, 11.325], [0.237, 0.528, 5.734], [6.647, 10.227, 7.546], [4.456, 2.57, 5.428], [3.451, 2.866, 6.683], [8.665, 9.008, 11.351], [1.895, 8.942, 5.591], [1.899, 4.667, 11.115], [9.952, 2.892, 6.555], [6.951, 3.549, 5.057], [3.434, 4.455, 6.966], [9.718, 8.455, 5.44], [8.378, 7.651, 5.975], [7.646, 5.728, 18.381], [1.818, 3.447, 10.022], [3.227, 8.516, 6.446], [2.295, 0.03, 12.05], [0.391, 5.274, 11.038], [3.743, 1.881, 10.851], [3.613, 6.975, 6.119], [5.88, 7.816, 13.116], [5.681, 6.46, 10.754], [6.135, 9.835, 6.048], [8.851, 5.956, 9.628], [0.512, 7.299, 8.884], [6.901, 5.425, 12.73], [0.296, 9.447, 7.646], [5.799, 5.492, 6.423], [6.599, 6.857, 12.089], [1.359, 9.568, 10.018], [2.165, 0.358, 22.504], [5.999, 9.112, 22.025], [9.651, 9.167, 17.974], [0.796, 0.362, 23.977], [1.843, 7.397, 20.348], [10.002, 2.108, 23.604], [2.164, 7.358, 22.503], [10.002, 9.106, 23.607], [4.205, 9.443, 19.186], [9.866, 10.726, 20.06], [4.341, 1.814, 18.909], [9.946, 3.892, 20.155], [6.045, 7.361, 23.983], [8.558, 7.515, 17.532], [8.856, 0.358, 24.032], [6.26, 5.673, 19.879], [3.276, 2.108, 22.22], [0.705, 5.5, 19.781], [4.844, 4.117, 19.886], [7.173, 2.224, 18.43], [0.797, 7.361, 23.978], [8.856, 3.859, 24.031], [4.749, 9.107, 23.608], [7.413, 7.358, 22.509], [4.495, 4.269, 17.139], [0.749, 5.614, 22.02], [2.932, 0.404, 18.596], [8.524, 2.108, 22.221], [7.212, 8.925, 18.333], [6.888, 10.14, 14.117], [8.57, 3.731, 18.594], [2.164, 3.858, 22.503], [6.021, 8.934, 19.867], [8.856, 7.357, 24.034], [6.045, 0.36, 23.982], [8.525, 5.609, 22.22], [6.172, 3.847, 14.622], [5.957, 2.27, 19.933], [8.527, 9.108, 22.221], [6.045, 3.86, 23.983], [4.748, 5.608, 23.609], [2.411, 5.636, 18.539], [1.996, 3.802, 20.367], [4.749, 2.107, 23.61], [8.383, 0.364, 18.326], [7.192, 7.368, 20.494], [0.75, 9.112, 22.02], [5.998, 5.613, 22.026], [4.933, 7.051, 19.297], [0.796, 3.86, 23.976], [3.604, 3.859, 24.031], [5.394, 6.578, 15.779], [1.888, 2.216, 18.309], [10.995, 2.053, 19.893], [7.3, 3.878, 20.365], [7.414, 0.357, 22.51], [6.879, 0.334, 20.228], [8.419, 3.828, 16.552], [9.969, 7.049, 19.301], [3.604, 0.358, 24.032], [3.101, 7.599, 18.682], [0.749, 2.113, 22.018], [3.278, 9.108, 22.217], [1.981, 0.531, 20.364], [10.001, 5.608, 23.605], [7.413, 3.859, 22.509], [5.998, 2.114, 22.025], [3.272, 3.735, 18.719], [1.719, 9.216, 18.444], [3.603, 7.358, 24.03], [10.772, 8.944, 19.762], [3.276, 5.608, 22.219], [10.55, 4.589, 17.841], [6.91, 10.556, 15.67], [3.066, 7.932, 16.728], [2.437, 9.079, 15.375], [8.071, 7.57, 11.826], [10.066, 4.352, 16.023], [10.11, 9.55, 11.947], [2.162, 1.675, 15.183], [7.585, 7.933, 15.77], [0.657, 2.746, 15.587], [7.575, 3.736, 13.24], [1.067, 8.019, 14.748], [4.807, 4.855, 15.422], [9.099, 4.009, 14.132], [2.923, 0.454, 16.456], [3.649, 5.726, 14.052], [9.67, 2.007, 18.362], [8.53, 3.908, 11.412], [9.766, 6.374, 16.101], [3.862, 8.874, 14.324], [3.014, 3.663, 15.114], [0.995, 5.363, 14.686], [5.905, 8.319, 15.032], [8.037, 0.542, 16.468], [0.397, 6.758, 15.13]]}, "run_times": ["melt and quench of 2 cells with the learned potential PET-MAD, 64 runs (169 atoms): 2,091 to 5,476 s each on 4 vCPUs (AMD EPYC, Intel Xeon).", "r²SCAN relaxation, 128 runs (169 atoms): 141 to 1,250 s each on 16 vCPUs (AMD EPYC, Intel Xeon).", "HSE06 single point, 4 runs (169 atoms): 439 to 1,078 s each on 16 vCPUs (AMD EPYC, Intel Xeon)."]}